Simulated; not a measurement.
{"formula": "Cu10Sn3", "space_group": "P6_3/m", "property": "surface energy and work function", "of": {"face": "(1 0 -1 1)", "terminations": ["half a plane of Cu, with Sn at 0.13 Å beneath it as cut", "half a plane of Cu, with Cu at 0.08 Å beneath it as cut"]}, "method": {"name": "r²SCAN on a slab", "program": "dft", "known_error": "In our r²SCAN tests, work functions were 0.2 eV too low on average and up to 0.7 (37 faces of 16 crystals), and five elements' mean surface energies within 21% of measurement; compounds' are untested."}, "notes": ["The surface stress is rough: in our test on one face of a metal, it went from 0.8 to 1.9 N/m with the mesh and the thickness.", "The cut leaves half of one plane on each side, and a face that ends in a whole plane can have very different values.", "The cut breaks 30.0 Cu–Sn (2.64 to 2.98 Å) and 27.3 Cu–Cu (2.54 to 2.82 Å) bonds per nm², for the two new faces together.", "The slab's two sides differ, so its energy and stress are their means, and any pair of numbers is in the order of the terminations.", "The slab is bare and stoichiometric. A learned potential (PET-OMat) chose its cut and starting positions, from which r²SCAN relaxed it, with its middle held. A reconstruction may have been missed, and no other thickness was tried.", "The values leave out spin–orbit coupling.", "The remaining notes are on the crystal's structure and ground state.", "A measured crystal that otherwise matches it is reported with a distortion to a lower symmetry, which the calculated one lacks.", "r²SCAN puts grey tin, the reference for Sn, about 0.1 eV per atom too far below white tin, the metal (against the real difference in Mehl et al., arXiv:2010.07168). So a metal's formation energy can be about 0.1 eV too high for each Sn atom, as our fit to measured intermetallics also finds, with a wide scatter. That changes its energy above the hull only where elemental Sn is a competing phase."], "structure": {"cell": {"a": 7.267, "c": 7.874}, "sites": [["Cu", "2b", 0, 0, 0], ["Cu", "2c", "1/3", "2/3", 0.25], ["Cu", "4f", "1/3", "2/3", 0.577], ["Cu", "12i", 0.0277, 0.3568, 0.0837], ["Sn", "6h", 0.3177, 0.2952, 0.25]], "relaxed_in": "r²SCAN", "starting_structure": "a calculated one from the Materials Project", "slab": {"atoms": 78, "thickness_A": 14.7, "surface_cell": {"a": 7.27, "b": 10.72, "gamma": 70.2}}}, "values": {"mean_surface_energy_J_per_m2": 1.21, "work_function_eV": [4.53, 4.45], "mean_tensile_surface_stress_averaged_over_directions_N_per_m": 1.7, "outer_atoms_move_out_from_slab_middle_A": [{"Cu": -0.36}, {"Cu": -0.26}]}, "ground_state": {"method": "r²SCAN", "program": "dft", "energy_above_hull_meV_per_atom": 31, "magnetic_order": "none"}, "notes_on_the_results": {"notes": ["Another cut of this face gives 1.21 J/m², as the mean of its two sides."]}, "run_times": {"this_property": ["The learned potential PET-OMat, first guess at the structure, which DFT may not use (26 atoms): 11 s on 4 vCPUs (AMD EPYC).", "The learned potential PET-OMat, screening and relaxations of candidate slabs, 3 runs (at most 112 atoms): from 80 s (1 face) to 5.6 min (8 faces) on 16 vCPUs (AMD EPYC), summing to 9.3 min.", "r²SCAN relaxation in a fixed cell, 5 runs (cell with vacuum): from 11 min (52 atoms, 25 k-points, 6 steps) to 76 min (78 atoms, 20 k-points, 4 steps) on 16 vCPUs, summing to 3.1 h.", "r²SCAN single point, 6 runs: from 47 s (26 atoms, 576 k-points) to 9.1 min (52 atoms, 56 k-points, cell with vacuum) on 16 vCPUs, summing to 29 min.", "r²SCAN single point, 2 runs (78 atoms, 48 k-points, cell with vacuum): 20 to 29 min each on 32 vCPUs (Intel Xeon).", "Together these used 86 vCPU-hours.", "These runs were for 5 cuts of its faces together."]}}